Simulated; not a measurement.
{"formula": "Ba2CoPdN", "space_group": "P4/mmm", "property": "magnetocrystalline anisotropy and orbital moments", "method": {"name": "r²SCAN with spin–orbit coupling, in the projected form, by second variation, summed by tetrahedra", "program": "dft", "known_error": "On 20 ferromagnetic metals in our tests, given their measured structures and orders, it had the measured easy direction for 16 and the anisotropy constant within a factor of two for 10, but another order can reverse its sign. r²SCAN has no unique form for spins that can tilt. On 60 random magnets with small cells, in the DFT code but with smearing, older PAW data and coarser k-meshes, the spin–orbit part in its multicollinear form, which we trust less, differed from the projected form's by a median of 21%, and had the other sign for 6. In the projected form, second variation came within 10% of self-consistent runs for 56 of the 58 of those that had both."}, "notes": ["The anisotropy is for 0 K, and includes the dipolar energy. We haven't tested the orbital moments against measurements.", "The remaining notes are on the crystal's structure and ground state.", "r²SCAN can give a metal moments that are too large, or that the real one lacks, and can choose the wrong order."], "values": {"anisotropy_constant_MJ_per_m3": -0.48, "anisotropy_energy_meV_per_magnetic_atom": -0.35, "easy_plane_at_right_angles_to": "c", "direction_is_clear_of_the_k_point_error": true, "orbital_moments_μB": {"spins along c": {"Co": 0.038}, "spins along a": {"Co": 0.071}}}, "structure": {"cell": {"a": 5.721, "c": 3.559}, "sites": [["Ba", "2e", 0, 0.5, 0.5], ["Co", "1a", 0, 0, 0], ["Pd", "1c", 0.5, 0.5, 0], ["N", "1b", 0, 0, 0.5]], "relaxed_in": "r²SCAN", "starting_structure": "a calculated one from the Alexandria database"}, "ground_state": {"method": "r²SCAN", "program": "dft", "energy_above_hull_meV_per_atom": 60, "magnetic_order": "antiferromagnetic"}, "notes_on_the_results": {"notes": ["In the calculated order, spins are opposed in all of the Co–Co pairs at 3.56 Å. The real crystal's pattern can be another.", "Spin–orbit coupling is added to the collinear state by second variation. In r²SCAN the spin moments within atomic spheres are Co ±1.41 μB.", "The spins lie in the plane at right angles to c. Along c they cost 0.348 meV per magnetic atom more, so K = −0.48 MJ/m³, to within about 0.01 from the k-points and how they are summed. The order has less symmetry than the crystal, and this is for the domain whose spins are reversed by the shortest step along b and kept by that along a.", "In meV per magnetic atom, the energy along a less that along c is made of −0.330 from spin–orbit coupling in second variation with smearing, −0.011 from removing the smearing and −0.007 from the dipolar fields between the atoms (without a sample's shape). Half the change in each element's spin–orbit energy is Ba +0.032, Co −0.353, Pd +0.004, N −0.016. That splits what two elements cause together equally between them, and would add up to the first part if second order were exact.", "Orbital moments are means over a site's atoms, projected on orthogonalised (Löwdin) atomic orbitals, in second variation, and positive where parallel to the atom's spin.", "The dipolar part is summed over the spin density of the run without spin–orbit coupling. It leaves out each atom's field on itself, taking an atom to be all the points that lie nearest to it. With touching spheres as the atoms, it would be −0.008 meV per magnetic atom, in place of −0.007.", "In its projected form, r²SCAN sees the spin density only along the direction that is being tested, so a tilt of the spins away from that direction has no exchange field.", "The finest k-mesh has 1,728 points. The directions' energies are summed on it by tetrahedra, which have no smearing but converge more slowly with the k-mesh. The density, the spin and orbital moments and the elements' shares have a Gaussian smearing of 0.1 eV. The PAW data and the cutoff, of 561 eV, are the defaults of the DFT code."]}, "run_times": {"this_property": ["r²SCAN single point (10 atoms, 216 k-points, spin-polarised): 34 s on 4 vCPUs (Intel Xeon).", "NumPy and SciPy, dipolar sum over the spin density: 6 s on 4 vCPUs (Intel Xeon).", "r²SCAN single point with force-theorem magnetic anisotropy, continued from the converged state (10 atoms, 216 k-points, 1,728-point k-mesh for the non-self-consistent bands, spin-polarised): 5.5 min on 4 vCPUs (Intel Xeon).", "Together these used 25 vCPU-minutes."]}}